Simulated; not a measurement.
{"formula": "InZr4Te8", "space_group": "R-3m", "property": "electric field gradients and quadrupole couplings", "method": {"name": "r²SCAN+rVV10", "program": "dft", "known_error": "In our tests on 74 crystals, 83 quadrupole couplings of various elements lay typically 10% from the measured ones, and within 25% four times in five, though small ones can be far off."}, "notes": ["The gradients are for atoms at rest. Vzz is the tensor's principal value of largest size. A coupling is the size of eQVzz/h, for the isotope's tabulated quadrupole moment Q (Stone, IAEA, INDC(NDS)-0833, 2021). A site's number counts its element's sites in the structure's order.", "Spin–orbit coupling is left out, which can move the gradients at and beside In and Te. In our tests it moved some heavy elements' by next to nothing, and Bi's in Bi₂Se₃ by over half."], "values": {"sites": {"In": {"Vzz_1e21_V_per_m2": -0.86, "asymmetry": 0.0, "Vzz_axis": "along c", "isotope": "115In", "quadrupole_coupling_size_MHz": 16.0, "highest_NQR_line_MHz": 2.66}, "Zr1": {"Vzz_1e21_V_per_m2": -2.91, "asymmetry": 0.0, "isotope": "91Zr", "quadrupole_coupling_size_MHz": 12.4, "highest_NQR_line_MHz": 3.71}, "Zr2": {"Vzz_1e21_V_per_m2": -4.44, "asymmetry": 0.02, "isotope": "91Zr", "quadrupole_coupling_size_MHz": 18.9, "highest_NQR_line_MHz": 5.66}, "Te1": {"Vzz_1e21_V_per_m2": -2.56, "asymmetry": 0.0}, "Te2": {"Vzz_1e21_V_per_m2": 9.81, "asymmetry": 0.23}}}, "structure": {"cell": {"a": 7.993, "c": 23.011}, "sites": [["In", "3a", 0, 0, 0], ["Zr", "3b", 0, 0, 0.5], ["Zr", "9d", 0.5, 0, 0.5], ["Te", "6c", 0, 0, 0.2439], ["Te", "18h", 0.1651, 0.8349, 0.5775]], "relaxed_in": "r²SCAN+rVV10", "starting_structure": "a calculated one from the Alexandria database"}, "ground_state": {"method": "r²SCAN+rVV10", "program": "dft", "energy_above_hull_meV_per_atom": 25, "magnetic_order": "none"}, "notes_on_the_results": {"notes": ["By Löwdin's projections, In's p orbital along the axis of Vzz holds 0.47 electrons, and the two across it 0.45 each on average. These counts move charge from anions to cations, so they compare only between sites with like neighbours, and to about 0.03 electron. In our tests an imbalance of under 0.2 electron followed the gradient poorly.", "At Zr1, Zr2, Te1 and Te2, a coarser mesh of k-points may change the gradient by up to a quarter, or by 0.04 × 10²¹ V/m² where it is small."]}, "run_times": {"this_property": ["r²SCAN+rVV10 single point with electric field gradients, 2 runs (13 atoms): 16 s (448 k-points) and 16 s (245 k-points) on 16 vCPUs (AMD EPYC).", "r²SCAN+rVV10 single point (13 atoms, 245 k-points): 14 s on 16 vCPUs (AMD EPYC).", "Together these used 12 vCPU-minutes."]}}